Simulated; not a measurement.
{"formula": "Li2Pd", "space_group": "P6/mmm", "property": "plasma frequency and Fermi velocity", "method": {"name": "r²SCAN", "program": "The DFT code and BoltzTraP2 26.3.1", "known_error": "In our tests on 28 metals, its plasma frequencies missed the measured ones by 13% in the median and were mostly too high, most of all in the magnets Fe and FeSn, at 1.7 and 2.6 times the measured."}, "notes": ["BoltzTraP2 interpolated the bands from 390 irreducible k-points. The sums over the Fermi surface are at 300 K, without spin–orbit coupling. The plasma frequency is Drude's, unscreened. All electrons are taken to have one mean free path λ, which isn't calculated. Correlations that make electrons heavier are left out."], "values": {"plasma_frequency_eV": 6.03, "rms_fermi_velocity_1e5_m_per_s": 9.18, "resistivity_times_mean_free_path_1e-16_ohm_m2": 12.7, "lowest_plasma_frequency_eV": 4.64, "highest_plasma_frequency_eV": 8.12, "resistivity_times_mean_free_path_along_best_axis_1e-16_ohm_m2": 7.31, "resistivity_times_mean_free_path_along_worst_axis_1e-16_ohm_m2": 20.3}, "structure": {"cell": {"a": 4.224, "c": 2.682}, "sites": [["Li", "2c", "1/3", "2/3", 0], ["Pd", "1b", 0, 0, 0.5]], "relaxed_in": "r²SCAN", "starting_structure": "a measured one from the Crystallography Open Database"}, "ground_state": {"method": "r²SCAN", "program": "dft", "energy_above_hull_meV_per_atom": 0, "magnetic_order": "none"}, "notes_on_the_results": {"notes": ["The plasma frequency is 4.64 eV in the ab plane and 8.12 along c, with a root mean square of 6.03. On their own k-mesh, these sums have 0.23 states per eV and atom at the Fermi level.", "The resistivity times λ is 20.3 × 10⁻¹⁶ Ω m² in the ab plane and 7.31 along c, with a harmonic mean of 12.7."]}, "run_times": {"this_property": ["r²SCAN single point with band energies, 3 runs (3 atoms, 1,215 k-points): from 7 s (bands at 144 k-points) to 8 s (bands at 390 k-points) on 4 vCPUs (AMD EPYC), summing to 22 s.", "BoltzTraP2, band interpolation and Boltzmann transport, 2 runs (3 atoms, 3 bands): 9 s (144 irreducible k-points) and 10 s (390 irreducible k-points) on 4 vCPUs (AMD EPYC).", "Together these used 2.7 vCPU-minutes."]}}